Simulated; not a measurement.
{"formula": "ZnS", "space_group": "P6_3mc", "property": "piezoelectric response", "method": {"name": "r²SCAN, from the Berry phases and stresses of strained cells, the Born charges and the vibrations at Γ, at 0 K", "program": "dft", "known_error": "In our tests of r²SCAN on three crystals like wurtzite, d₃₃ was 2 to 20% from the measured one, and a soft crystal's coefficients, or those whose electrons' and atoms' parts largely cancel, can be much further off."}, "notes": ["The coefficients are the independent ones of one domain, in Voigt's notation, with x along a and y in the plane of a and b. e is for a held strain, and d for a free crystal.", "The remaining notes are on the crystal's structure and ground state.", "The gap in r²SCAN is typically 20 to 30% too narrow, by our tests."], "caution": "Some of these results are doubtful; see the notes after them.", "structure": {"cell": {"a": 3.81, "c": 24.913}, "sites": [["Zn", "2a", 0, 0, 0], ["Zn", "2b", "1/3", "2/3", 0.1249], ["Zn", "2b", "1/3", "2/3", 0.3751], ["Zn", "2b", "1/3", "2/3", 0.75], ["S", "2a", 0, 0, 0.0937], ["S", "2b", "1/3", "2/3", 0.2186], ["S", "2b", "1/3", "2/3", 0.4688], ["S", "2b", "1/3", "2/3", 0.8438]], "relaxed_in": "r²SCAN", "starting_structure": "a measured one from the Crystallography Open Database"}, "values": {"largest_longitudinal_e_C_per_m2": 0.16, "largest_longitudinal_d_pC_per_N": 1.6, "largest_shear_d_pC_per_N": 2.7, "size_of_hydrostatic_d_pC_per_N": 0.1, "largest_longitudinal_g_mV_m_per_N": 21.0, "largest_thickness_coupling_k2_percent": 0.2, "largest_shear_thickness_coupling_k2_percent": 0.4, "largest_clamped_film_e31f_C_per_m2": 0.14, "largest_harvesting_figure_GPa": 0.3, "e_C_per_m2": {"e15": -0.08, "e31": -0.09, "e33": 0.16}, "d_pC_per_N": {"d15": -2.7, "d31": -0.9, "d33": 1.6}, "elastic_constants_GPa": {"C11": 130, "C12": 60.1, "C13": 45.3, "C33": 147, "C44": 30.7}}, "ground_state": {"method": "r²SCAN", "program": "dft", "energy_above_hull_meV_per_atom": 0, "magnetic_order": "none"}, "notes_on_the_results": {"notes": ["The longitudinal e is largest in size along c, at +0.16 C/m². Of that, −0.76 comes from the electrons with the atoms held, and +0.92 from the atoms' shifts, which follow the vibration at 273 cm⁻¹ (67% S and 33% Zn, by kinetic energy).", "A plate's most nearly longitudinal thickness vibration has a coupling k² of up to 0.2%, with the plate's normal along c. Along it, the static permittivity with the cell held is 8.6, and the stiffness against stretching is 147 GPa. A shear thickness vibration's k² is up to 0.4%, with the normal along any direction 32° from c. Its motion is along (x, y, z) = (0.91, 0.00, −0.42) if the normal lies between x and z, with an e of 0.11 C/m² in size and a stiffness at zero field of 42.1 GPa. The static permittivity along that normal is 8.5.", "In a film that its substrate holds in the plane, the transverse coefficient e₃₁,f, which is the charge on its faces for a stretch in the plane, is up to 0.14 C/m² in size, with the film's normal along any direction 64° from c. With that normal, e₃₁,f is +0.14 C/m² for a stretch along (x, y, z) = (−0.44, 0.00, 0.90) if the normal lies between x and z, against 0.00 for one across that. Of the +0.14, −0.66 comes from the electrons with the atoms held, and +0.80 from the atoms' shifts, to which the vibration at 273 cm⁻¹ (67% S and 33% Zn, by kinetic energy) gives +0.56. The harvesting figure e₃₁,f²/ε is up to 0.3 GPa, with the normal along any direction 64° from c, where the film's relative permittivity is 8.5.", "In size, the largest longitudinal d is 1.6 pC/N, along c. The largest voltage coefficient g of a plate with electrodes on its faces, which is d over the free crystal's permittivity, both along its normal, is 21.0 mV m/N, along c. The largest shear coefficient of any cut is 2.7 pC/N in size, with the field along any direction normal to c, and the shear in a plane that contains the field. The hydrostatic coefficient, which is the polarisation that an equal pressure on all sides gives, is 0.1 pC/N in size. For a field along the polar axis, in whichever sense gives the larger result, the least of the three principal strain coefficients is −0.9 pC/N.", "The electrons' and the atoms' parts largely cancel, so e and the figures that follow from it are rough."]}, "run_times": {"this_property": ["r²SCAN DFPT Γ-point phonons, permittivity and Born charges with their ground state (16 atoms, 98 k-points, 98-point k-mesh for the density and further k-points of its own for the field's response): 97 s on 16 vCPUs (AMD EPYC).", "r²SCAN single point with Berry-phase polarisation, 5 runs (16 atoms, 49 k-points): 25 to 40 s each on 4 vCPUs (AMD EPYC), summing to 2.6 min.", "Together these used 36 vCPU-minutes."]}}